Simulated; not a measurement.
{"formula": "CrNi9Ga2", "space_group": "P4/mmm", "property": "orbital make-up of the electronic states", "method": {"name": "r²SCAN, with Löwdin's projections of the states", "program": "our DFT code", "known_error": "In our tests on 61 crystals, our DFT code and VASP agreed within 0.05 eV on a centre and 1 point on a share nine times in ten, but another choice of orbitals often changes a share by 10 to 60% of itself, and typically moves a centre by 0.1 eV, or by 0.3 for an early metal's d and 0.7 for a metal's p."}, "notes": ["Our DFT code projects the states on free atoms' orbitals, made orthogonal by Löwdin's method, and our own script averages over energy, so counts and shares are approximate.", "A shell's centre is the mean energy of the middle 80% of its filled states, over all its element's atoms, and its marks are the means around their 10% and 90% points. Its count includes its share of the bonds, so a formally empty shell has one too.", "Energies are from the Fermi level, and states are counted down to −12 eV, or −17 for Cr 3d, Ga 4s and Ga 4p. A shell may have gaps between its marks, so its centre is a mean and needn't be a level. Weight in a distant band can pull a mark far out, and the centre too.", "Densities of states are of both spins, and are converged to about 5%, except beside narrow peaks and in dips. Those at the Fermi level are averaged over about 0.1 eV, so beside a steep edge they take in its tail.", "The rest of the states lies in shells that aren't named, such as most elements' outer s, or in no orbital, as between the atoms. Most metals' empty p shells aren't projected on, so their neighbours' counts and shares take in part of that weight.", "The remaining notes are on the crystal's structure and ground state.", "r²SCAN puts the magnetic metals Cr, Fe and Co too low in energy beside many of their compounds, so one that has been made can seem unstable, most of all where that element is among its competing phases.", "r²SCAN can give a metal moments that are too large, or that the real one lacks, and can choose the wrong order."], "values": {"filled_shells": {"Cr 3d": {"electrons_per_atom": 5.1, "centre_eV": -2.53, "lower_mark_eV": -4.6, "upper_mark_eV": -0.5}, "Ni 3d": {"electrons_per_atom": 8.8, "centre_eV": -2.06, "lower_mark_eV": -3.9, "upper_mark_eV": -0.7}, "Ga 4s": {"electrons_per_atom": 1.3, "centre_eV": -7.58, "lower_mark_eV": -9.9, "upper_mark_eV": -2.5}, "Ga 4p": {"electrons_per_atom": 2.5, "centre_eV": -4.41, "lower_mark_eV": -7.5, "upper_mark_eV": -1.9}}, "states_at_the_fermi_level_per_eV_per_atom": 0.83, "mean_states_per_eV_per_atom_in_ranges_from_the_fermi_level": {"−1.5 to 0 eV": 1.83, "−0.3 to 0 eV": 0.75, "0 to 0.3 eV": 0.79, "0 to 1.5 eV": 0.58}, "shares_at_the_fermi_level_percent": {"Ni 3d": 82, "Cr 3d": 10, "Ga 4p": 2, "Ga 4s": 1, "the rest": 4}, "states_at_the_fermi_level_per_eV_per_atom_of_its_element": {"Cr 3d": 1.01, "Ni 3d": 0.91, "Ga 4s": 0.039, "Ga 4p": 0.12}}, "structure": {"cell": {"a": 3.534, "c": 10.55}, "sites": [["Cr", "1a", 0, 0, 0], ["Ni", "1c", 0.5, 0.5, 0], ["Ni", "2e", 0, 0.5, 0.5], ["Ni", "2h", 0.5, 0.5, 0.3326], ["Ni", "4i", 0, 0.5, 0.1642], ["Ga", "2g", 0, 0, 0.3339]], "relaxed_in": "r²SCAN", "starting_structure": "a calculated one, made by putting other elements into a structure from the Materials Project or the Crystallography Open Database and relaxing it with the learned potential PET-OMat"}, "ground_state": {"method": "r²SCAN", "program": "our DFT code", "energy_above_hull_meV_per_atom": 4, "magnetic_order": "ferrimagnetic"}, "notes_on_the_results": {"notes": ["Within 1.5 eV of the Fermi level the density of states, per eV and atom and averaged over about 0.1 eV, is highest (2.67) at −1.05 eV. Within 1.5 eV of the Fermi level it is lowest (0.37) at +0.90 eV."]}, "run_times": {"this_property": ["Our DFT code, r²SCAN single point with density of states (24 atoms, 300 k-points, 1,444-point k-mesh for the density of states, spin-polarised): 4.2 min on 16 vCPUs (AMD EPYC)."]}}